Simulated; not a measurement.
{"title": "Au dissolved in Ni₃Si", "series": ["Au in silicides, between the sites", "Au in silicides, on a metal's site", "Au in silicides, on a non-metal's site", "Guests in Ni₃Si, between the sites", "Guests in Ni₃Si, on the Ni site", "Guests in Ni₃Si, on the Si site"], "method": "Plane-wave PAW DFT in our DFT code, in a neutral periodic cell of the ideal crystal, of fixed size, at 0 K, with no zero-point energy or spin–orbit coupling. The learned potential PET-MAD-S 1.6 proposed starting structures, and gives none of the values. r²SCAN relaxed them with quicker settings: a 2×2×2 k-mesh, a smearing of 0.2 eV, coarser grids, larger cores for a host's late metals, and plane waves that fade out around 390 eV. r²SCAN's energies are single points at those structures, on a 7×7×7 mesh (interpolated from a coarser one) with that cutoff at 510 eV and a search for lower electronic and magnetic states, and are extrapolated from a smearing of 0.1 eV to none. PBEsol, RPBE and optB86b-vdW gave single points on the coarse mesh, with spin only where r²SCAN has moments and with those structures stretched to each one's own lattice, and take r²SCAN's correction for the mesh.", "definitions": "A solution energy is that of putting one guest atom in the crystal, and is positive where that costs energy. The guest comes from face-centred cubic Au. A removed host atom goes to a reservoir at either of two limits. Each is where the host meets that pure element (face-centred cubic Ni; diamond-cubic Si) or, if that comes first, where the other element's vacancies cost nothing. Each method has its own limits, which are named as in r²SCAN. These are outer bounds, which ignore antisites, the host's other compounds and any that the guest would form. A relaxation volume is by how much the defect would swell a free crystal, from the cell's pressure. The strain energy is roughly what that swelling would take off the solution energy, and hasn't been taken off. A route's highest saddle includes the making of any vacancy, and so is its activation energy in equilibrium, along its easiest direction. Routes and sites that aren't listed aren't compared, and may be lower.", "known_errors": "These solution energies haven't been checked against measurements. Interstitials' barriers in compounds haven't been checked against measurements. In compounds, activation energies were on average 51% off the measured ones, and 9 of 10 were too high. That misses our mark for the values. In tests, a final mesh 1.6 times as dense moved 9 solution energies by 0.03 eV on average (0.9% of their size, and 0.06 eV at most). Cells of twice the size moved 15 solution energies by 0.05 eV on average (1.4% of their size, and 0.19 eV at most). VASP in our DFT code's place moved 9 solution energies by 0.01 eV on average (0.3% of their size, and 0.03 eV at most).", "doubts": ["Some of these results are doubtful; see the notes after them."], "host": {"name": "Ni₃Si", "structure": "Cu₃Au type", "space_group": "Pm-3m (221)", "r²SCAN lattice constants, Å": [3.464, 3.464, 3.464], "r²SCAN bulk modulus, GPa": 240, "supercell": "108 sites, at least 10.39 Å from their images", "formation energy, eV per atom": {"r²SCAN": -0.43, "PBEsol": -0.53, "RPBE": -0.43, "optB86b-vdW": -0.45}, "r²SCAN mean Bader charges, e": {"Ni": -0.16, "Si": 0.47}, "r²SCAN chemical potentials, in eV from the pure elements'": {"Ni-rich": {"Ni": 0.0, "Si": -1.74}, "Si-rich": {"Ni": -0.58, "Si": 0.0}}}, "sites": {"on the Ni site": {"solution energy, eV": {"against pure Ni": {"r²SCAN": 1.52, "PBEsol": 1.37, "RPBE": 1.33, "optB86b-vdW": 1.35}, "Ni-rich": {"r²SCAN": 1.52, "PBEsol": 1.37, "RPBE": 1.33, "optB86b-vdW": 1.35}, "Si-rich": {"r²SCAN": 0.94, "PBEsol": 0.67, "RPBE": 0.76, "optB86b-vdW": 0.75}}, "agreement": "r²SCAN, PBEsol, RPBE and optB86b-vdW put its value against pure Ni from 1.33 to 1.52 eV, a spread of 12% of r²SCAN's value.", "in r²SCAN": {"guest's nearest atoms' distances, Å": {"Ni": [2.53, 2.53, 2.53, 2.53, 2.53, 2.53, 2.53, 2.53], "Si": [2.58, 2.58, 2.58, 2.58]}, "guest's Bader charge, e": -0.8, "guest's Bader volume, Å³": 16.2, "guest's moment, μB": 0.0, "relaxation volume, Å³": 8.4, "those distances in the perfect crystal, Å": {"Si": [2.45, 2.45, 2.45, 2.45], "Ni": [2.45, 2.45, 2.45, 2.45, 2.45, 2.45, 2.45, 2.45]}, "guest's distance from the site, Å": 0.0, "largest move of a host atom, Å": 0.13, "strain energy of the fixed cell, eV": 0.05, "atoms around the guest (x y z from it, Å)": "Ni 1.77 0.00 -1.80; Ni 0.00 -1.77 1.81; Ni 0.00 1.77 -1.80; Ni 0.00 -1.77 -1.80; Ni 0.00 1.77 1.80; Ni 1.77 0.00 1.81; Ni -1.77 0.00 1.80; Ni -1.77 0.00 -1.80; Si 1.82 -1.82 0.00; Si -1.83 -1.82 0.00; Si 1.82 1.83 0.00; Si -1.83 1.83 0.00; Ni 0.00 -3.44 0.00; Ni 3.44 0.00 0.00; Ni -3.44 0.00 0.00; Ni 0.00 3.44 0.00; Ni 0.00 0.00 -3.49; Ni 0.00 0.00 3.49"}}, "on the Si site": {"solution energy, eV": {"against pure Si": {"r²SCAN": 3.11, "PBEsol": 3.29, "RPBE": 2.82, "optB86b-vdW": 2.94}, "Ni-rich": {"r²SCAN": 1.37, "PBEsol": 1.17, "RPBE": 1.12, "optB86b-vdW": 1.13}, "Si-rich": {"r²SCAN": 3.11, "PBEsol": 3.29, "RPBE": 2.82, "optB86b-vdW": 2.94}}, "agreement": "r²SCAN, PBEsol, RPBE and optB86b-vdW put its value against pure Si from 2.82 to 3.29 eV, a spread of 15% of r²SCAN's value.", "in r²SCAN": {"guest's nearest atoms' distances, Å": {"Ni": [2.54, 2.54, 2.54, 2.54, 2.54, 2.54, 2.54, 2.54, 2.54, 2.54, 2.54, 2.54]}, "guest's Bader charge, e": -0.53, "guest's Bader volume, Å³": 15.7, "guest's moment, μB": -0.02, "relaxation volume, Å³": 8.6, "those distances in the perfect crystal, Å": {"Ni": [2.45, 2.45, 2.45, 2.45, 2.45, 2.45, 2.45, 2.45, 2.45, 2.45, 2.45, 2.45]}, "guest's distance from the site, Å": 0.0, "largest move of a host atom, Å": 0.09, "strain energy of the fixed cell, eV": 0.05, "atoms around the guest (x y z from it, Å)": "Ni -1.80 -1.80 0.00; Ni 0.00 1.80 1.80; Ni 1.80 -1.80 0.00; Ni 0.00 -1.80 1.80; Ni -1.80 0.00 1.80; Ni 1.80 0.00 1.80; Ni 0.00 -1.80 -1.80; Ni -1.80 1.80 0.00; Ni -1.80 0.00 -1.80; Ni 1.80 1.80 0.00; Ni 1.80 0.00 -1.80; Ni 0.00 1.80 -1.80; Si 0.00 -3.45 0.00; Si 0.00 0.00 3.45; Si -3.45 0.00 0.00; Si 3.45 0.00 0.00; Si 0.00 0.00 -3.45; Si 0.00 3.45 0.00"}}, "added, as an interstitial": {"solution energy, eV": {"r²SCAN": 4.89, "PBEsol": 4.67, "RPBE": 4.18, "optB86b-vdW": 4.34}, "agreement": "r²SCAN, PBEsol, RPBE and optB86b-vdW put it from 4.18 to 4.89 eV, a spread of 15% of r²SCAN's value.", "in r²SCAN": {"form": "The guest is on a site of Ni, 0.07 Å from its centre. Empty or shared site: Ni (2.4 Å from the guest). An atom of Ni (2.6 Å from the guest) lies off the sites, 2.05 Å from an atom of Ni. An atom of Ni (2.6 Å from the guest) lies off the sites, 2.05 Å from an atom of Ni.", "guest's nearest atoms' distances, Å": {"Ni": [2.55, 2.55, 2.56, 2.56, 2.56, 2.56, 2.56, 2.6, 2.6], "Si": [2.62, 2.62, 2.64, 2.64]}, "guest's Bader charge, e": -0.6, "guest's Bader volume, Å³": 15.9, "guest's moment, μB": 0.0, "relaxation volume, Å³": 26.3, "atoms around the guest (x y z from it, Å)": "Ni 0.00 -1.74 -1.86; Ni 0.00 1.86 1.75; Ni 0.00 1.78 -1.83; Ni -1.77 0.02 -1.85; Ni 1.77 0.02 -1.85; Ni -1.86 0.35 1.73; Ni 1.86 0.35 1.73; Ni -1.02 -1.70 1.68; Ni 1.02 -1.70 1.68; Si -1.83 1.87 -0.07; Si 1.83 1.87 -0.07; Si -1.92 -1.79 -0.29; Si 1.92 -1.79 -0.29; Ni 0.00 -0.03 3.37; Ni 0.00 -3.38 -0.01; Ni 0.00 3.47 -0.06; Ni -3.47 0.04 -0.07; Ni 3.47 0.04 -0.07", "strain energy of the fixed cell, eV": 0.46}}}, "compared": {"Ni-rich": {"lowest of these sites": {"r²SCAN": "Si site", "PBEsol": "Si site", "RPBE": "Si site", "optB86b-vdW": "Si site"}, "each route's highest saddle over the guest on its lowest site, eV": {"as an interstitial": {"r²SCAN": 5.17, "PBEsol": 5.18, "RPBE": 4.42, "optB86b-vdW": 4.72}, "by Ni vacancies": {"r²SCAN": 2.64, "PBEsol": 2.84, "RPBE": 2.41, "optB86b-vdW": 2.61}}, "lowest of these routes": {"r²SCAN": "by Ni vacancies", "PBEsol": "by Ni vacancies", "RPBE": "by Ni vacancies", "optB86b-vdW": "by Ni vacancies"}}, "Si-rich": {"lowest of these sites": {"r²SCAN": "Ni site", "PBEsol": "Ni site", "RPBE": "Ni site", "optB86b-vdW": "Ni site"}, "each route's highest saddle over the guest on its lowest site, eV": {"as an interstitial": {"r²SCAN": 5.6, "PBEsol": 5.68, "RPBE": 4.78, "optB86b-vdW": 5.1}, "by Ni vacancies": {"r²SCAN": 1.92, "PBEsol": 1.93, "RPBE": 1.63, "optB86b-vdW": 1.79}}, "lowest of these routes": {"r²SCAN": "by Ni vacancies", "PBEsol": "by Ni vacancies", "RPBE": "by Ni vacancies", "optB86b-vdW": "by Ni vacancies"}}}, "notes_on_the_results": {"doubts": ["The route by Ni vacancies has doubts, which its own record lists."]}, "run_times": ["r²SCAN relaxation of the perfect supercell, in our DFT code (108 atoms): 38 s on 16 vCPUs (AMD EPYC).", "r²SCAN single points at the full cutoff, on the fine mesh with a search for lower electronic states, and on the coarse mesh, in our DFT code, 6 runs (108 to 109 atoms): 52 to 84 s each on one H100.", "single points in PBEsol, RPBE, optB86b-vdW, in our DFT code, 4 runs (108 to 109 atoms): 10 to 70 s each on one H100.", "relaxations of a reference crystal or molecule in each functional, in our DFT code, 8 runs (1 to 8 atoms): 6 to 22 s each on 8 vCPUs (AMD EPYC, Intel Xeon).", "a search for single sites' forms with the learned potential PET-MAD-S 1.6, which only proposes structures, 2 runs (108 atoms): 76 to 87 s each on 4 vCPUs (Intel Xeon).", "r²SCAN relaxations of one site, in our DFT code, 2 runs (108 atoms): 61 to 66 s each on 8 vCPUs (Intel Xeon 6975P-C).", "a search for forms and paths with the learned potential PET-MAD-S 1.6, which only proposes structures (109 atoms): 4,080 s on 8 vCPUs (AMD EPYC).", "a stretch of the search for the lowest path, which is many r²SCAN relaxations and elastic bands, in our DFT code (109 atoms): 311 s on one H100."]}